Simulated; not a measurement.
{"material": "amorphous Si₆₃Al₁₆B₁₄Zr₇ oxide", "nominal_atomic_percent": {"Al": 5.61, "B": 4.91, "O": 64.91, "Si": 22.11, "Zr": 2.46}, "how_its_cells_were_made": "The learned potential PET-MAD-S 1.6 cooled 6 melts of about 99 atoms (starting temperature 4000 to 4500 K) at 110 to 120 K/ps, with its pressure corrected to DFT's, to 45% of their starting temperature, and then to 300 K in a few ps. VASP, in r²SCAN+rVV10 without spin, then relaxed each glass's atoms and volume at 0 K. Springs kept the hot anions from pairing. So fast a quench leaves more disorder than a real glass has, and the composition may really crystallise or unmix.", "cell": "Number 4 of 6. One cell's values scatter about the glass's.", "atoms_in_the_cell": {"Al": 5, "B": 5, "O": 65, "Si": 22, "Zr": 3}, "structure": {"method": "A learned potential's quench, last relaxed in r²SCAN+rVV10 by our DFT code.", "cubic_cell_side_angstrom": 11.337, "positions_angstrom": {"Al": [[3.51, 4.65, 7.17], [7.63, 7.47, 7.19], [5.36, 0.78, 8.07], [10.51, 10.23, 2.29], [2.82, 4.75, 0.5]], "B": [[2.85, 7.03, 0.4], [10.37, 0.32, 0.07], [7.57, 5.81, 1.42], [0.91, 1.62, 6.51], [0.19, 4.4, 10.5]], "O": [[2.0, 7.92, 5.75], [11.23, 5.18, 9.39], [8.46, 4.47, 9.48], [10.35, 9.14, 9.94], [10.45, 3.74, 11.08], [2.81, 3.58, 8.31], [2.63, 8.34, 0.17], [5.26, 7.84, 9.58], [3.88, 9.83, 5.47], [7.5, 5.75, 7.56], [8.48, 8.06, 0.05], [0.38, 2.44, 3.27], [7.05, 9.39, 1.92], [11.09, 9.26, 5.53], [9.68, 10.85, 0.87], [6.5, 0.97, 9.4], [7.39, 3.47, 5.58], [5.8, 10.57, 0.02], [3.58, 8.64, 7.77], [7.97, 2.81, 0.12], [2.29, 1.69, 10.2], [1.53, 2.52, 5.71], [8.54, 7.48, 5.71], [3.6, 6.18, 10.76], [1.7, 10.21, 6.95], [6.29, 5.42, 1.42], [6.03, 1.34, 6.57], [6.49, 2.99, 2.3], [4.97, 4.75, 3.56], [6.31, 3.49, 8.01], [7.4, 0.67, 1.49], [2.94, 3.26, 3.75], [3.7, 1.13, 8.07], [8.99, 4.96, 4.16], [2.55, 10.93, 0.57], [2.35, 0.74, 3.86], [4.23, 5.9, 8.11], [0.25, 0.88, 0.45], [1.09, 1.62, 7.86], [1.42, 4.26, 11.01], [4.74, 3.6, 5.97], [10.32, 0.18, 3.43], [11.21, 6.94, 4.4], [6.21, 8.39, 7.17], [9.17, 2.37, 2.37], [8.71, 7.6, 8.68], [5.38, 10.31, 8.71], [7.9, 6.91, 2.25], [10.03, 0.42, 10.05], [7.77, 9.87, 9.65], [2.43, 6.24, 1.38], [10.53, 10.5, 7.77], [9.49, 8.73, 2.62], [1.07, 10.73, 9.76], [4.17, 3.88, 1.13], [3.02, 5.21, 5.59], [8.58, 5.3, 0.69], [6.03, 5.35, 9.88], [9.72, 4.37, 6.65], [9.66, 2.43, 4.87], [3.06, 9.28, 2.58], [0.16, 0.64, 5.88], [5.28, 11.17, 2.66], [11.18, 6.99, 7.04], [0.62, 9.5, 1.71]], "Si": [[4.73, 6.3, 9.56], [3.87, 4.26, 4.63], [1.57, 0.44, 10.92], [10.23, 1.78, 3.48], [2.81, 9.14, 6.46], [0.18, 10.49, 6.49], [5.1, 8.75, 8.24], [6.19, 2.92, 6.47], [8.27, 8.41, 1.61], [5.42, 4.2, 2.08], [6.35, 10.8, 1.53], [1.74, 2.22, 4.11], [2.5, 2.04, 8.61], [8.96, 3.81, 5.31], [0.4, 7.73, 5.7], [8.89, 4.04, 11.02], [7.01, 4.75, 8.73], [10.85, 10.56, 9.33], [7.75, 2.21, 1.62], [6.48, 10.81, 9.92], [2.14, 9.49, 1.25], [8.82, 8.67, 9.91]], "Zr": [[9.29, 6.9, 4.05], [3.71, 10.69, 3.71], [9.99, 5.77, 8.0]]}}, "density": {"method": "The volume that VASP's r²SCAN+rVV10 gave after the learned potential's quench.", "known_error": "It was 4% from the measured density (root mean square) in 45 oxide glasses and dense films.", "g_per_cm3": 2.42}, "thermal_conductivity": {"method": "Calculated by the harmonic theory of Allen and Feldman, in r²SCAN+rVV10 without spin, by our plane-wave PAW DFT code. That relaxed the cell's atoms again at its volume, to 0.003 eV/Å, and found its force constants by perturbation theory, at 500 eV and Γ. They were interpolated to 4×4×4 wavevectors, with the long-ranged forces of the Born charges. A mode's diffusivity sums its couplings to the others by the heat flux, and we gave that sum's delta function a Gaussian's standard deviation of 1.5 meV, which is four spacings of the lower half of the modes. The modes have Bose–Einstein statistics, and the structure is frozen at every temperature. Anharmonicity, the long free paths of sound waves, any electrons' heat and a film's interfaces are left out.", "known_error": "It usually reads low, and it failed its check on films. For about 55 bulk oxide glasses at room temperature, it gave a median 0.8 of the measured value, and 0.65 to 1.1 for eight in ten. About a quarter of those were measured as diffusivities, which we multiplied by our own heat capacities. For 19 oxide and nitride films the median was 0.8 too, but that range was 0.5 to 1.6, and it predicted the changes between one laboratory's films no better than assuming none. In–Zn and In–Ga–Zn oxides read 0.45 to 0.75, and no oxide of Hf or Zr could be checked. Other temperatures are nearly unchecked, and the cold values can be much lower still, as Si₃N₄'s was at 100 K.", "at_300_k_w_per_m_k": 0.715, "along_x_y_and_z_at_300_k_w_per_m_k": [0.827, 0.673, 0.643], "by_temperature_w_per_m_k": {"100 K": 0.369, "150 K": 0.501, "200 K": 0.594, "250 K": 0.662, "300 K": 0.715, "400 K": 0.788, "500 K": 0.835, "600 K": 0.867}}, "dielectric_response": {"method": "Perturbation theory in r²SCAN+rVV10 by our DFT code, on a shifted 2×2×2 mesh, with the ions' part from the harmonic modes at Γ. One soft mode can dominate that part in a cell.", "known_error": "These weren't themselves checked against measurements. In 356 oxide cells both constants were a median 2% above those of a method in VASP, whose static constant erred by about 25% against measured oxides. That one was 1.6 to 1.8 times too high for five of nine films with much La or Zr, and only 0.4 to 0.6 of the four highest measured constants, those of Nb₂O₅, SrTa₂O₆, LaLuO₃ and a bismuth borate.", "electronic_dielectric_constant": 2.3, "static_dielectric_constant": 4.52, "mean_born_charges_e": {"Al": 2.66, "B": 2.16, "O": -1.65, "Si": 3.23, "Zr": 3.98}}, "run_times": ["r²SCAN+rVV10 relaxation, perturbation theory with a field and Allen–Feldman sums in our DFT code (100 atoms): 471 s on 16 vCPUs (AMD EPYC)."]}